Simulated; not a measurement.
{"formula": "C14H14O2Se2", "space_group": "P-1", "property": "spin–orbit splittings at the band edges", "method": {"name": "r²SCAN with spin–orbit coupling", "program": "dft", "known_error": "In our tests on 11 semiconductors with no atom heavier than tellurium, r²SCAN's split-off energies were typically 5% under the measured ones (in Carrier and Wei, arXiv:cond-mat/0403409), while its gaps are usually too narrow, and its spin splittings have had only one test against measurement (Sakano et al., arXiv:1205.3005)."}, "notes": ["The bands, and so the gap, were made self-consistent with spin–orbit coupling, with no atom moved.", "The crystal has an inversion, which with time reversal keeps every level twofold, so no band's spins are split.", "Coordinates of k are in the reciprocal axes of the conventional cell.", "The remaining notes are on the crystal's structure and ground state.", "In a crystal of molecules, the gap in r²SCAN+rVV10 was typically 35 to 45% narrower than by G₀W₀ in our tests."], "structure": {"cell": {"a": 8.106, "b": 8.801, "c": 9.624, "alpha": 73.21, "beta": 80.54, "gamma": 78.05}, "sites": [["C", "2i", 0.0953, 0.4366, 0.179], ["C", "2i", 0.1062, 0.591, 0.1827], ["C", "2i", 0.1824, 0.3754, 0.0645], ["C", "2i", 0.1846, 0.9479, 0.6181], ["C", "2i", 0.1954, 0.7855, 0.4416], ["C", "2i", 0.2049, 0.683, 0.0711], ["C", "2i", 0.2157, 0.0789, 0.6571], ["C", "2i", 0.2359, 0.9276, 0.4783], ["C", "2i", 0.2822, 0.4673, 0.9514], ["C", "2i", 0.2925, 0.6214, 0.9566], ["C", "2i", 0.2982, 0.1938, 0.5544], ["C", "2i", 0.3231, 0.0424, 0.3773], ["C", "2i", 0.3527, 0.175, 0.4146], ["C", "2i", 0.3745, 0.3982, 0.8295], ["H", "2i", 0.0192, 0.3632, 0.2651], ["H", "2i", 0.0385, 0.6378, 0.2726], ["H", "2i", 0.0809, 0.7491, 0.5104], ["H", "2i", 0.1164, 0.8609, 0.6979], ["H", "2i", 0.1698, 0.8185, 0.328], ["H", "2i", 0.1746, 0.0913, 0.7671], ["H", "2i", 0.216, 0.8033, 0.0728], ["H", "2i", 0.2832, 0.3543, 0.7843], ["H", "2i", 0.3228, 0.2977, 0.5814], ["H", "2i", 0.361, 0.6165, 0.5576], ["H", "2i", 0.3706, 0.6932, 0.8708], ["H", "2i", 0.4183, 0.2637, 0.3348], ["H", "2i", 0.4677, 0.2926, 0.8734], ["H", "2i", 0.4523, 0.5495, 0.3342], ["O", "2i", 0.3318, 0.6519, 0.4566], ["O", "2i", 0.4571, 0.5123, 0.7189], ["Se", "2i", 0.1647, 0.1599, 0.0667], ["Se", "2i", 0.4089, 0.0236, 0.1831]], "relaxed_in": "r²SCAN+rVV10", "starting_structure": "a measured one from the Crystallography Open Database"}, "values": {"r²SCAN_gap_without_the_coupling_eV": 2.56, "r²SCAN_gap_with_the_coupling_eV": 2.56, "valence_top_at": "zone-boundary point k = (0.5, 0.5, 0)", "conduction_bottom_at": "Γ", "valence_spin_splitting_meV": 0, "valence_spin_splitting_coefficient_α_eV_Å": 0, "conduction_spin_splitting_meV": 0, "conduction_spin_splitting_coefficient_α_eV_Å": 0}, "ground_state": {"method": "r²SCAN+rVV10", "program": "dft", "energy_above_hull_meV_per_atom": 186, "magnetic_order": "none"}, "notes_on_the_results": {"notes": ["Without the coupling, neither edge is a threefold level that lies clear of the other bands, so no split-off energy is given.", "The remaining notes are on the crystal's structure and ground state.", "Its volume ends 5% smaller than in the measured structure from which it began. The calculation leaves out thermal and zero-point expansion."]}, "run_times": {"this_property": ["r²SCAN single point, 2 runs (64 atoms): 20 s (75 k-points) and 22 s (18 k-points) on 16 vCPUs.", "r²SCAN single point with band energies, 4 runs (64 atoms, 18 k-points): from 15 s (bands at 15 k-points) to 68 s (bands at 59 k-points) on 16 vCPUs (Intel Xeon), summing to 2.4 min.", "r²SCAN+SOC single point with band energies (64 atoms, 18 k-points, with a search for the band edges over many further k-points): 35 s on 16 vCPUs (Intel Xeon).", "Together these used 59 vCPU-minutes."]}}